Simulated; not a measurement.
{"formula": "Zr2Fe2Ga", "space_group": "P4/mbm", "property": "magnetocrystalline anisotropy and orbital moments", "method": {"name": "r²SCAN with spin–orbit coupling, in the projected form, by second variation, summed by tetrahedra, without the spins' canting", "program": "dft", "known_error": "On 20 ferromagnetic metals in our tests, given their measured structures and orders, it had the measured easy direction for 16 and the anisotropy constant within a factor of two for 10, but another order can reverse its sign. r²SCAN has no unique form for spins that can tilt. On 60 random magnets with small cells, in the DFT code but with smearing, older PAW data and coarser k-meshes, the spin–orbit part in its multicollinear form, which we trust less, differed from the projected form's by a median of 21%, and had the other sign for 6."}, "notes": ["The anisotropy is for 0 K, and includes the dipolar energy. We haven't tested the orbital moments against measurements.", "The remaining notes are on the crystal's structure and ground state.", "r²SCAN puts the magnetic metals Cr, Fe and Co too low in energy beside many of their compounds, so one that has been made can seem unstable, most of all where that element is among its competing phases.", "r²SCAN can give a metal moments that are too large, or that the real one lacks, and can choose the wrong order."], "caution": "Some of these results are doubtful; see the notes after them.", "structure": {"cell": {"a": 6.93, "c": 3.512}, "sites": [["Zr", "4g", 0.1816, 0.6816, 0], ["Fe", "4h", 0.3858, 0.8858, 0.5], ["Ga", "2b", 0, 0, 0.5]], "relaxed_in": "r²SCAN", "starting_structure": "a guess, made by putting other elements into a known structure and scaling its cell"}, "values": {"anisotropy_constant_MJ_per_m3": -0.13, "anisotropy_energy_meV_per_magnetic_atom": -0.034, "easy_plane_at_right_angles_to": "c", "direction_is_clear_of_the_k_point_error": true, "field_that_turns_it_out_of_the_plane_T": 0.74, "spin_magnetisation_T": 0.44, "orbital_moments_μB": {"spins along c": {"Zr": -0.019, "Fe": 0.052}, "spins along a": {"Zr": -0.015, "Fe": 0.055}}}, "ground_state": {"method": "r²SCAN", "program": "dft", "energy_above_hull_meV_per_atom": 227, "magnetic_order": "ferromagnetic"}, "notes_on_the_results": {"notes": ["Spin–orbit coupling is added to the collinear state by second variation. In r²SCAN the spin moments within atomic spheres are Zr −0.33, Fe 2.20 μB. The magnetic atoms are taken to be those of Fe.", "The spins lie in the plane at right angles to c. Along c they cost 0.0342 meV per magnetic atom more, so K = −0.130 MJ/m³, to within about 0.022 from the k-points and how they are summed.", "In meV per magnetic atom, the energy along a less that along c is made of −0.0112 from spin–orbit coupling in second variation with smearing, −0.0073 from removing the smearing and −0.0157 from the dipolar fields between the atoms (without a sample's shape). Half the change in each element's spin–orbit energy is Zr −0.0376, Fe +0.0236, Ga +0.0084. That splits what two elements cause together equally between them, and would add up to the first part if second order were exact. The shares leave out what removing the smearing adds, so they are at best a rough guide to which element causes the anisotropy.", "Orbital moments are means over a site's atoms, projected on orthogonalised (Löwdin) atomic orbitals, in second variation, and positive where parallel to the atom's spin.", "As a magnet it has no easy axis, and so no magnetic hardness.", "The elements' parts nearly cancel, so second variation may be far off a self-consistent result.", "The dipolar part is summed over the spin density of the run without spin–orbit coupling. It leaves out each atom's field on itself, taking an atom to be all the points that lie nearest to it. With touching spheres as the atoms, it would be −0.0205 meV per magnetic atom, in place of −0.0157.", "In its projected form, r²SCAN sees the spin density only along the direction that is being tested, so a tilt of the spins away from that direction has no exchange field. Symmetry lets the spins cant when they lie along some of these directions. The projected form leaves out the energy of that canting, which can exceed the whole anisotropy, and reverse its sign.", "The finest k-mesh has 1,728 points. The directions' energies are summed on it by tetrahedra, which have no smearing but converge more slowly with the k-mesh. The density, the spin and orbital moments and the elements' shares have a Gaussian smearing of 0.1 eV. The PAW data and the cutoff, of 561 eV, are the defaults of the DFT code."]}, "run_times": {"this_property": ["r²SCAN single point (10 atoms, 216 k-points, spin-polarised): 45 s on 4 vCPUs (Intel Xeon).", "NumPy and SciPy, dipolar sum over the spin density: 12 s on 4 vCPUs (Intel Xeon).", "r²SCAN single point with force-theorem magnetic anisotropy, continued from the converged state (10 atoms, 216 k-points, 1,728-point k-mesh for the non-self-consistent bands, spin-polarised): 7.2 min on 4 vCPUs (Intel Xeon).", "Together these used 33 vCPU-minutes."]}}